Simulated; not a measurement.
{"formula": "Y2O3", "space_group": "Ia-3", "property": "core-level shift in X-ray photoemission", "of": {"line": "O 1s", "reference": "IrO₂, in space group 136"}, "method": {"name": "r²SCAN without spin–orbit coupling, with a core electron taken out of one atom in a supercell of 40 atoms, and the valence electrons relaxed (ΔSCF). Our own script subtracts the reference crystal's result", "program": "VASP 6.6.1, with our DFT code and pydefect 0.10.1 for a charged supercell's images", "known_error": "In our tests on 16 lines of oxides with a gap, 11 shifts were 0.4 to 1.5 eV above the measured ones, by 1.1 on average, and the others, which were Ti's and those of the narrow-gap Bi₂O₂Se, were up to 0.8 below them."}, "notes": ["The hole leaves the supercell charged. The screening part includes a correction of +0.66 eV for its periodic images, with the electrons' permittivity of 3.7 that our DFT code gives in r²SCAN.", "Counted from the valence band's top, as the known error's measurements of such crystals are too, a shift tells as much of that top as of the atom's charge. Counted from the Fermi level, as most spectra are, the line would lie higher by up to that top's real distance from the conduction band. The top is r²SCAN's, whose error differs between kinds of state, so a small shift between two crystals with unlike tops may be the functional's.", "A positive shift is a higher binding energy than the reference's. The initial-state part is from the level's depth in the ground state, and the screening part is positive where the hole is screened less well than in the reference. Satellites, vibrations and surfaces are left out.", "The level's depth is from the crystal's own cell, and the screening part from two runs of the supercell with the same settings, with the hole and without. There the hole's atom is a species of its own, and the others may have softer PAW files.", "The reference was calculated at its measured structure.", "The remaining notes are on the crystal's structure and ground state.", "The gap in r²SCAN is typically 20 to 30% too narrow, by our tests."], "caution": "The crystal's structure or ground state is in some doubt; see the notes after the results.", "structure": {"cell": {"a": 10.61}, "sites": [["Y", "8a", 0, 0, 0], ["Y", "24d", 0.2826, 0, 0.25], ["O", "48e", 0.0983, 0.1408, 0.6299]], "relaxed_in": "r²SCAN", "starting_structure": "a measured one from the Crystallography Open Database"}, "values": {"binding_energy_from_the_valence_band_top_eV": 527.43, "binding_energy_shift_eV": -2.57, "initial_state_part_eV": -4.25, "screening_part_eV": 1.68, "counted_from": "the valence band's top", "reference_counted_from": "the Fermi level"}, "ground_state": {"method": "r²SCAN", "program": "our DFT code", "energy_above_hull_meV_per_atom": 0, "magnetic_order": "none"}, "notes_on_the_results": {"notes": ["The remaining notes are on the crystal's structure and ground state.", "Only estimates put some other structures of this formula higher, so one may still be lower. They rest partly on a stored DFT result in ABINIT's r²SCAN, shifted by a fit to the scale of our DFT code's r²SCAN, and partly on structures that a learned potential relaxed, and DFT didn't."]}, "run_times": {"this_property": ["Our DFT code, r²SCAN DFPT permittivity and Born charges with their ground state (40 atoms, 3×3×3 k-mesh, 3×3×3 k-mesh for the density and further k-points of its own for the field's response): 33 s on 16 vCPUs (AMD EPYC).", "pydefect, image-charge correction: 3 s on 4 vCPUs (AMD EPYC).", "Its runs, timed or not, include those on its reference."]}}